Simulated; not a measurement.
{"title": "an adsorbed AlCl taking Cl from the terrace, and leaving as AlCl₂, on Al(111) with 1 Cl on the cell's terrace", "sort": "a metal adatom's uptake of a ligand, and its desorption", "process": "chemical etching, by neutral molecules or atoms in a vacuum, with no ions, light or solvent", "equation": "*AlCl + *Cl → AlCl₂(g)", "notation": "A star marks an atom or group that is bound to the metal, and (g) one molecule in the gas. The adatom is written with every ligand that touches it, whether or not that also touches the terrace.", "surface": "Al(111), with one Al adatom as *AlCl, and 1 further Cl on the terrace in each cell (0.9 per nm²). A learned potential relaxed 240 arrangements, and DFT 3 of the lowest that have just those ligands on the adatom, a further Cl near it and a whole terrace. The lowest that kept those ligands and the terrace in DFT is used, and another form may be lower.", "series": [{"series": "A metal's adatom takes a ligand from the terrace and desorbs (the element that it takes: Cl; the atoms of that element that it already has: 1; its other ligands, which are O atoms: 0; the atoms of that element on the cell's terrace: 1)", "what_changes": "the metal and its face", "here": "Al on Al(111)"}, {"series": "A metal's adatom takes a ligand from the terrace and desorbs (the metal and its face: Al on Al(111); the atoms of that element that it already has: 1; its other ligands, which are O atoms: 0; the atoms of that element on the cell's terrace: 1)", "what_changes": "the element that it takes", "here": "Cl"}, {"series": "A metal's adatom takes a ligand from the terrace and desorbs (the metal and its face: Al on Al(111); the element that it takes: Cl; its other ligands, which are O atoms: 0; the atoms of that element on the cell's terrace: 1)", "what_changes": "the atoms of that element that it already has", "here": 1}, {"series": "A metal's adatom takes a ligand from the terrace and desorbs (the metal and its face: Al on Al(111); the element that it takes: Cl; the atoms of that element that it already has: 1; its other ligands, which are O atoms: 0)", "what_changes": "the atoms of that element on the cell's terrace", "here": 1}], "method": {"slab": "The slab was cut from the bulk crystal, with 4 atomic layers. The lowest 2 are held at the bulk's places. For this record DFT relaxed all but the 32 held atoms of the slab's 67 (Al₆₅Cl₂), in a periodic cell of 11.28 by 11.28 Å at 120° (1.10 nm²) that is 25 Å high.", "dft": "Plane-wave PAW DFT, with a cutoff of 510 eV (around which the plane waves fade out), a 3×3 mesh of k-points centred on Γ, Gaussian smearing of 0.2 eV and a dipole correction. Each gas is one molecule in a box, at the same cutoff. Structures were converged on r²SCAN+rVV10's own forces, to 0.03 eV/Å unless a doubt says otherwise, by our optimiser, in which a learned potential only chooses the next point. Each energy is then a single point with a search for lower electronic states, magnetic ones included. The values in rev-vdW-DF2 and RPBE are such single points on r²SCAN+rVV10's structures, and not those methods' own minima or saddles. RPBE has no dispersion term, so can put a state that dispersion binds, as it does a large adsorbed molecule, far too high.", "search": "Paths were searched with the potential PET-MAD (PET-MAD-S 1.6, learned from r²SCAN without spin), with D3(BJ) added. From 2 choices of reacting atoms it relaxed 96 poses with the bonds half made, tried to climb from 6 of them to saddles, and drove the bonds from 10 other starts, and found 10 paths, repeats included. The choices were of these sorts: with Cl pulled along the terrace; with Cl pulled off the terrace. 4 of the lowest paths were then tried in DFT. The record gives the lowest, preferring those without side reactions. Each saddle has a negative curvature in DFT, and was followed down on both sides. A lower path, or another reaction altogether, may exist. Beside those counts, a second search from 23 new starts, with another learned potential, offered DFT two further paths. The path that is given came from it.", "zero_point_terms": "They are harmonic, from the vibrations of 7 atoms at and around the reacting bonds, with all the others held.", "warnings": "The optimiser's points go through the program's interface for dynamics, which can warn of a trajectory's energy whenever the search jumps to an unrelated structure. A real change of electronic state at a given structure shows against its single point, and is then listed as a doubt."}, "known_errors": ["This sort of step hasn't been checked against measurements. In a related check of 14 measured bonds of H, O, Cl and I atoms to metals, r²SCAN+rVV10 overbound by a mean 12% (28% in the four with a halogen), where RPBE erred by 5%.", "In 25 such steps whose site and path were searched again, from other seeds and harder, the barrier moved by a mean 0.09 eV (16%). It fell by 0.1 to 0.2 eV in four, and rose by 0.1 to 0.5 eV in six. ", "Energies are electronic ones, extrapolated to no smearing, with no zero-point, thermal or entropy terms and no spin–orbit coupling. They hold for this slab and coverage, and the slab's size wasn't varied for this case.", "The adatom stands for one that a step edge, an ion or earlier etching has supplied, and the cost of making it isn't included. Real metals often etch through a thicker reacted layer, or as dimers and trimers, which weren't calculated."], "doubts": ["The leaving molecule has an open shell, for which semilocal DFT without spin–orbit coupling is less sure. That bears only on the energies to the gas.", "Some of these results are doubtful; see the notes after them."], "reacting_bonds": {"mechanism_searched": "The adatom binds one more Cl, which may also stay bound to the terrace. The path ends at the adsorbed AlCl₂, if that has a minimum, and the desorption is then given only as an energy.", "bonds_to_form": ["Al65–Cl67"]}, "outcome": "One saddle was found on the path. The step's largest rise is from the path's end to the products apart. The barrier's saddle is that of the approach across the terrace, with the new bond's atoms still 3.7 Å apart. At the path's end the new ligand is on 1 terrace atom.", "values": [{"quantity": "barrier", "definition": "The energy of the saddle less that of the surface before the step.", "eV": {"r²SCAN+rVV10": 0.04, "rev-vdW-DF2": 0.04, "RPBE": 0.06}, "agreement": "The slab's 2 methods with dispersion span 0.00 eV.", "zero_point_term_to_add_eV": {"r²SCAN+rVV10": 0.0}}, {"quantity": "reverse barrier", "definition": "The energy of the saddle less that of the path's end.", "eV": {"r²SCAN+rVV10": 0.39, "rev-vdW-DF2": 0.33, "RPBE": 0.33}, "agreement": "The slab's 2 methods with dispersion span 0.06 eV, or 15% of r²SCAN+rVV10's value.", "zero_point_term_to_add_eV": {"r²SCAN+rVV10": -0.01}}, {"quantity": "largest rise", "definition": "Each method's own largest rise from one state to a later one, between the reactants and the products, among the states that it calculated. In r²SCAN+rVV10 it's from the path's end to the products apart.", "eV": {"r²SCAN+rVV10": 2.23, "rev-vdW-DF2": 2.17, "RPBE": 1.59}, "agreement": "The slab's 2 methods with dispersion span 0.06 eV, or 3% of r²SCAN+rVV10's value.", "zero_point_term_to_add_eV": {"r²SCAN+rVV10": -0.02}}, {"quantity": "reaction energy", "definition": "The energy of the products apart less that of the surface before the step. It's negative where the step releases energy. The surface after was relaxed from this path's end, and may not be in its lowest form.", "eV": {"r²SCAN+rVV10": 1.88, "rev-vdW-DF2": 1.88, "RPBE": 1.33}, "agreement": "The slab's 2 methods with dispersion agree on the sign, and span 0.00 eV, or 0% of r²SCAN+rVV10's value. RPBE, without dispersion, has the same sign as r²SCAN+rVV10.", "zero_point_term_to_add_eV": {"r²SCAN+rVV10": -0.02}}, {"quantity": "reaction energy before anything leaves", "definition": "The energy of the path's end less that of the surface before the step. The path's end may not be the adsorbed product's lowest form.", "eV": {"r²SCAN+rVV10": -0.35, "rev-vdW-DF2": -0.3, "RPBE": -0.26}, "agreement": "The slab's 2 methods with dispersion agree on the sign, and span 0.05 eV, or 14% of r²SCAN+rVV10's value. RPBE, without dispersion, has the same sign as r²SCAN+rVV10.", "zero_point_term_to_add_eV": {"r²SCAN+rVV10": 0.0}}, {"quantity": "desorption energy of what leaves", "definition": "The energy of the products apart less that of the path's end. It includes the surface's relaxation afterwards, and no barrier to it was searched for. The path's end may not be the adsorbed product's lowest form.", "eV": {"r²SCAN+rVV10": 2.23, "rev-vdW-DF2": 2.17, "RPBE": 1.59}, "agreement": "The slab's 2 methods with dispersion agree on the sign, and span 0.06 eV, or 3% of r²SCAN+rVV10's value. RPBE, without dispersion, has the same sign as r²SCAN+rVV10.", "zero_point_term_to_add_eV": {"r²SCAN+rVV10": -0.02}}], "rate_constants": {"about": "log₁₀ of rates in s⁻¹ over one saddle at one site, by harmonic transition-state theory. Each takes its method's energies, and r²SCAN+rVV10's quantum vibrations of the atoms that the zero-point terms cover, with those under 50 cm⁻¹ raised to that. The spread is that of the methods with dispersion. It isn't the whole error, since tunnelling, other paths, anharmonic motion and the other atoms' entropy are left out. None is given where a barrier is too low for the theory, or from a molecule that the method binds by under 3kT. They haven't been checked against measurements, and aren't rates of growth or etching.", "tables": [{"of": "From the surface before the step over the saddle. The products lie above this saddle, so the whole step can be far slower.", "rates": [{"celsius": 25, "log10_per_second": {"r²SCAN+rVV10": 11.7, "rev-vdW-DF2": 11.8, "RPBE": 11.3}, "spread_in_decades": 0.1}, {"celsius": 250, "log10_per_second": {"r²SCAN+rVV10": 12.0, "rev-vdW-DF2": 12.1, "RPBE": 11.8}, "spread_in_decades": 0.1}, {"celsius": 600, "log10_per_second": {"r²SCAN+rVV10": 12.2, "rev-vdW-DF2": 12.2, "RPBE": 12.0}, "spread_in_decades": 0.0}]}, {"of": "Backwards from the path's end over the saddle.", "rates": [{"celsius": 25, "log10_per_second": {"r²SCAN+rVV10": 6.3, "rev-vdW-DF2": 7.3, "RPBE": 7.4}, "spread_in_decades": 1.0}, {"celsius": 250, "log10_per_second": {"r²SCAN+rVV10": 9.2, "rev-vdW-DF2": 9.7, "RPBE": 9.8}, "spread_in_decades": 0.5}, {"celsius": 600, "log10_per_second": {"r²SCAN+rVV10": 10.7, "rev-vdW-DF2": 11.0, "RPBE": 11.0}, "spread_in_decades": 0.3}]}]}, "notes": ["A separate search found no form of the adsorbed product that lies more than 0.05 eV below the path's end in r²SCAN+rVV10."], "states": {"about": "All of these are r²SCAN+rVV10's, unless a key names another method. An atom's number is its place in the cell, and a bonded neighbour is any atom within about 1.3 times the sum of the covalent radii, which at a saddle can be a mere contact. Energies count from the surface before the step, with any arriving gas far away. An imaginary wavenumber is from DFT's curvature along a direction that the optimiser's model gave, so its size is a lower limit. Bader's charges are left out where their basins were doubtful, and on a slab with covalent bonds between like atoms, where their signs can mislead. Löwdin's are on another scale, and are too positive by the electrons that their orbitals miss, as their mean shows. Atoms' moments are Hirshfeld's. Where a molecule has no bound empty level, its LUMO is a state of its box. The dipole is the whole cell's, and is positive where its positive end is on top.", "in_order": [{"state": "the surface before the step", "is": "a minimum", "energy_eV": 0.0, "lengths_Å": {"Al65–Cl67": 4.33}, "bonded_neighbours_Å": {"Al65": "Cl66 2.10, Al56 2.63, Al52 2.63, Al53 2.63", "Cl67": "Al58 2.19"}, "loewdin_charges_e": {"Al65": 0.46, "Cl67": -0.31, "mean of all atoms": 0.05}, "work_function_eV": 4.99, "dipole_e_Å": -0.53}, {"state": "the path's start", "is": "a minimum", "energy_eV": 0.0, "lengths_Å": {"Al65–Cl67": 4.32}}, {"state": "the saddle", "is": "a saddle", "energy_eV": 0.04, "lengths_Å": {"Al65–Cl67": 3.68}, "imaginary_wavenumber_per_cm": 38, "bonded_neighbours_Å": {"Al65": "Cl66 2.09, Al53 2.56, Al56 2.58, Al57 2.86", "Cl67": "Al58 2.19"}, "loewdin_charges_e": {"Al65": 0.47, "Cl67": -0.3, "mean of all atoms": 0.05}, "work_function_eV": 4.97, "dipole_e_Å": -0.52, "other_bonds_since_the_reactants": "Al57–Al65 formed, and Al52–Al65 parted"}, {"state": "the path's end", "is": "a minimum", "energy_eV": -0.35, "lengths_Å": {"Al65–Cl67": 2.24}, "bonded_neighbours_Å": {"Al65": "Cl66 2.11, Cl67 2.24, Al57 2.62, Al53 2.62, Al58 3.05", "Cl67": "Al65 2.24, Al58 2.58"}, "loewdin_charges_e": {"Al65": 0.58, "Cl67": -0.21, "mean of all atoms": 0.05}, "work_function_eV": 4.75, "dipole_e_Å": -0.38, "other_bonds_since_the_reactants": "Al57–Al65 and Al58–Al65 formed, and Al52–Al65 and Al56–Al65 parted"}, {"state": "the surface after the step", "is": "a minimum", "loewdin_charges_e": {"mean of all atoms": 0.05}, "work_function_eV": 4.14, "dipole_e_Å": 0.0}, {"state": "the leaving gas", "is": "a molecule of AlCl₂", "lengths_Å": {"Al65–Cl67": 2.1}, "bonded_neighbours_Å": {"Al65": "Cl67 2.10, Cl66 2.10", "Cl67": "Al65 2.10"}, "bader_charges_e": {"Al65": 1.65, "Cl67": -0.82}, "loewdin_charges_e": {"Al65": 0.74, "Cl67": -0.28, "mean of all atoms": 0.06}, "moments_muB": {"molecule": 1.0, "Al65": 0.79}, "homo_lumo_gap_eV": {"r²SCAN+rVV10": 2.35}}]}, "structures": {"about": "Positions in Å of the reacting groups and the atoms that hold them, with the vacuum along +z. The minima and saddles are r²SCAN+rVV10's. The slab is periodic in its plane, so two bonded atoms may be printed a cell apart.", "the path's start": "Al52 1.34 4.03 12.93; Al53 2.80 6.59 12.87; Al56 4.30 4.03 12.93; Al57 5.67 6.52 12.87; Al58 4.24 8.97 13.25; Al65 2.83 4.93 14.90; Cl66 2.81 4.98 17.00; Cl67 4.22 8.98 15.44", "the saddle": "Al52 1.50 4.13 13.00; Al53 2.70 6.66 12.83; Al56 4.31 3.92 12.88; Al57 5.61 6.47 12.97; Al58 4.23 8.99 13.26; Al65 3.71 5.46 14.85; Cl66 3.65 5.33 16.94; Cl67 4.20 9.06 15.45", "the path's end": "Al52 1.40 4.06 12.90; Al53 2.72 6.51 12.91; Al56 4.23 4.06 12.91; Al57 5.74 6.51 12.91; Al58 4.23 8.97 13.06; Al65 4.23 6.67 15.05; Cl66 4.22 5.45 16.77; Cl67 4.23 8.82 15.64"}, "notes_on_the_results": {"doubts": ["At the saddle none of the step's own bonds is clearly forming or breaking: each is either well beyond a bond's length or little changed by the unstable mode, in which Al65 moves most. So it's either a very loose saddle or that of another motion on the way, such as a group's turning. Values that rest on it are this path's, and a better path may lie lower."]}, "run_times": ["search for an adatom's site with the learned potential PET-MAD and D3(BJ), 2 runs (67 atoms): 466 to 529 s each on 16 vCPUs (AMD EPYC).", "r²SCAN+rVV10 relaxation, with the learned potential PET-MAD choosing the steps, 8 runs (64 to 67 atoms): 32 to 150 s each on 16 vCPUs (AMD EPYC, Intel Xeon).", "r²SCAN+rVV10 single point, with a search for lower electronic states, 11 runs (64 to 67 atoms): 86 to 227 s each on 16 vCPUs (AMD EPYC, Intel Xeon).", "r²SCAN+rVV10 relaxations of a molecule in the DFT code, from several shapes and spins (3 atoms): 204 s on 8 vCPUs (AMD EPYC).", "search for the step's paths with the learned potential PET-MAD and D3(BJ) (67 atoms): 646 s on 16 vCPUs (AMD EPYC).", "starts for a second search with the learned potential PET-MAD and D3(BJ) (67 atoms): 480 s on 8 vCPUs (AMD EPYC).", "searches for saddles and their ends with a learned potential, and not DFT (67 atoms): 17 s on one shared H100.", "single points on a second search's paths with the learned potential PET-MAD and D3(BJ) (67 atoms): 68 s on 4 vCPUs (AMD EPYC).", "r²SCAN+rVV10 search for saddles and their ends in the DFT code, with the learned potential PET-MAD choosing the steps (67 atoms): 1,161 s on 16 vCPUs (Intel Xeon).", "r²SCAN+rVV10 relaxation of a molecule in the DFT code, with the learned potential PET-MAD choosing the steps, 2 runs (3 atoms): 32 to 58 s each on 8 vCPUs (AMD EPYC).", "r²SCAN+rVV10 single point of a molecule in the DFT code, with a search for lower electronic states, 2 runs (3 atoms): 33 to 39 s each on 8 vCPUs (AMD EPYC, Intel Xeon).", "rev-vdW-DF2 single point of a molecule in the DFT code, with a search for lower electronic states (3 atoms): 33 s on 8 vCPUs (AMD EPYC).", "RPBE single point of a molecule in the DFT code, with a search for lower electronic states (3 atoms): 14 s on 8 vCPUs (AMD EPYC).", "rev-vdW-DF2 single point, with a search for lower electronic states, 2 runs (67 atoms): 103 to 117 s each on 16 vCPUs (AMD EPYC).", "RPBE single point, with a search for lower electronic states, 2 runs (67 atoms): 51 to 52 s each on 16 vCPUs (AMD EPYC).", "rev-vdW-DF2 single points on 3 structures in the DFT code, with a search for lower electronic states (67 atoms): 540 s on 16 vCPUs (Intel Xeon).", "RPBE single points on 3 structures in the DFT code, with a search for lower electronic states (67 atoms): 145 s on 16 vCPUs (AMD EPYC).", "r²SCAN+rVV10 force constants by finite differences in the DFT code, 4 runs (64 to 67 atoms): 261 to 896 s each on 16 vCPUs (AMD EPYC, Intel Xeon).", "r²SCAN+rVV10 force constants by finite differences in the DFT code (3 atoms): 135 s on 8 vCPUs (AMD EPYC)."]}